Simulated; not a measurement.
{"material": "amorphous La₂Hf₂O₇", "defect": "B in place of Hf", "method": "These results are calculated by density functional theory, in the hybrid HSE06 unless a key names another functional. The film is modelled by 6 periodic cells, with no surface, which were chosen from 8 for a low energy and a wide gap. First the learned potential PET-MAD-S 1.6 quenched them from the melt at about 80 K/ps, with springs to keep hot anions from pairing. r²SCAN then aged each by keeping whichever of over 100 local disturbances lowered it, and r²SCAN+rVV10 relaxed it to zero stress. Plain r²SCAN then relaxed its atoms once more. Each site is a random Hf atom of a cell. The film only relaxes about the defect, and isn't melted or annealed with it, so an impurity that was there during growth may be bonded otherwise. Our plane-wave PAW DFT code relaxed each charge at fixed volume and spin, first in r²SCAN (500 eV) from distorted starts and from the neighbouring charges' structures, and then in HSE06 (450 eV) from the best of those, at Γ. Spin–orbit coupling and zero-point motion are left out. Charged cells have Kumagai and Oba's correction, and vertical levels that of Gake et al., both in our own code, with the film's dielectric constants from perturbation theory in r²SCAN, at Γ in one to three of its cells.", "known_error": "In our tests, mostly on vacancies, H and main-group guests in oxides and nitrides, a site's thermodynamic level in HSE06 moved by 0.05 eV in VASP at the same structures (root mean square), by 0.2 in a cell four times as large, and by 0.2 with 60% more starts, which moved a mean of six sites by 0.1. Most hardly moved, and a few by 1 eV or more. Those starts moved HSE06's vertical levels by 0.4 eV, and formation energies in both HSE06 and r²SCAN by 0.2, apart from two sites in Si₃N₄. Where we compared them, HSE06's gaps of such cells lay from about 1.5 eV under measured ones (SiO₂ and AlN) to about 1 over (Nb₂O₅), so whether a level near an edge is in a real film's gap isn't settled.", "check_against_measurements": "In HSE06, eleven vertical levels in amorphous oxides were 0.9 eV from measured absorption, photoemission and detrapping energies (root mean square), which misses our bar of 0.6, though an absorption also has the attraction that these leave out. The error in a change was 1.2 eV, against 2.1 for predicting none. HSE06's thermodynamic levels in two silicate glasses failed against redox potentials in melts: under 80% of pairs were in order, and changes were worse than predicting none. A melt compensates each charge and these cells don't, and the errors follow the defect's charge, by about 1 eV for each unit.", "definitions": "A level is the Fermi level at which two relaxed charges are equal in energy, whatever barrier lies between them. A vertical level keeps the atoms of its first charge, and has no attraction between electron and hole. Each method's edges are its own highest filled and lowest empty levels of the same cell with nothing added. They can be tail states, and they and the film's own traps can lie on the miscoordinated atoms that a fast quench leaves. U is the level at which a charge gains an electron less that at which it loses one. It is given only at sites where every carrier is on or beside the defect, and the spin on the B changes in both steps with no bond between anions made or broken, so its mean needn't be the difference of the mean levels. A carrier counts as spread if under about half of it lies in a sphere of 15 atoms' volume. So small a cell can't hold a shallow, hydrogen-like state. A state with no unpaired electron is spin-restricted. Each method has its own state of each charge, which is the lowest that it found, except that one with a spread carrier has to be 0.7 eV lower to count, and one with a carrier trapped elsewhere 0.5 eV. Charges that weren't tried can be lower, as the film itself can trap further carriers. A bond is any contact within 0.45 Å of the covalent radii's sum that no third atom bridges at over 80°. Formation energies have the Fermi level at the method's own valence edge, and exchange atoms with α-rhombohedral B and hcp Hf. They leave out what the glass itself gained, where undoing the defect shows a gain. If the B held all the change, its formal valence would be the charge plus 4.", "charges_tried": ["0", "−1"], "sites": 6, "levels": [{"charges": "0/−1", "above_valence_edge_in_hse06_ev": {"mean": 0.94, "standard_deviation": 0.14, "sites": 6}, "below_conduction_edge_in_hse06_ev": {"mean": 4.39, "standard_deviation": 0.21, "sites": 6}, "above_valence_edge_by_site_in_hse06_ev": [1.21, 0.92, 0.92, 0.95, 0.87, 0.79], "above_valence_edge_where_all_carriers_are_on_or_beside_the_defect_in_hse06_ev": {"mean": 0.86, "standard_deviation": 0.07, "sites": 3}, "above_valence_edge_in_r2scan_ev": {"mean": 0.27, "standard_deviation": 0.12, "sites": 6}, "notes_on_hse06": ["At 3 of the 6 sites a carrier lies mainly on the film's atoms beyond the defect's first neighbours at charge 0, in a trap that the film has anyway or that the defect made.", "At 3 of the 6 sites the spin changes on the atoms beside the B, and hardly on the B itself."]}], "vertical_levels": [{"from_charge": "0", "to_charge": "−1", "above_valence_edge_in_hse06_ev": {"mean": 2.56, "standard_deviation": 0.1, "sites": 3}, "below_conduction_edge_in_hse06_ev": {"mean": 2.83, "standard_deviation": 0.16, "sites": 3}, "above_valence_edge_by_site_in_hse06_ev": [null, null, 2.59, null, 2.44, 2.64], "notes_on_hse06": ["At 3 of the 6 sites there is no value, as a carrier lay away from the defect, the orbital nearest the gap wasn't the defect's, the changed state wasn't found on it, or a calculation failed. The mean leaves such sites out."]}], "states_in_hse06": [{"charge": "0", "sites_by_where_its_carriers_lie": {"some trapped elsewhere in the film": 3, "on or beside the defect": 3}, "sites_where_it_is_the_lowest_of_the_charges_tried_somewhere_in_the_gap": 6, "sites_by_unpaired_electrons": {"1": 6}, "sites_by_element_with_most_spin": {"O": 6}, "the_guests_spin_and_bonds_are_of": "the 3 of these sites with no carrier elsewhere", "spin_on_the_added_B_where_the_state_has_unpaired_electrons": {"mean": -0.01, "standard_deviation": 0.01, "sites": 3}, "bonds_of_the_added_B": {"O": {"mean_number": 3.7, "mean_length_angstrom": 1.45}}, "formation_energy_in_r2scan_ev": {"mean": 5.75, "standard_deviation": 0.25, "sites": 6}}, {"charge": "−1", "sites_where_it_is_the_lowest_of_the_charges_tried_somewhere_in_the_gap": 6, "sites_by_unpaired_electrons": {"0": 6}, "bonds_of_the_added_B": {"O": {"mean_number": 3.2, "mean_length_angstrom": 1.41}}, "formation_energy_in_r2scan_ev": {"mean": 6.02, "standard_deviation": 0.33, "sites": 6}}], "film": {"cells": 6, "atoms_in_a_cell": {"Hf": 20, "La": 20, "O": 70}, "atoms_of_all_its_cells_by_number_of_bonds_in_r2scan": {"Hf": {"5": 11, "6": 97, "7": 12}, "La": {"5": 4, "6": 22, "7": 49, "8": 41, "9": 4}, "O": {"2": 1, "3": 117, "4": 283, "5": 19}}, "density_in_r2scan_rvv10_g_per_cm3": 7.65, "static_dielectric_constant_in_r2scan": 21.95, "electronic_dielectric_constant_in_r2scan": 4.19, "gap_in_hse06_ev": 5.33, "gap_in_r2scan_ev": 4.24, "cells_found_to_trap_one_hole_stably_with_nothing_added_in_hse06": "6 of 6", "level_of_that_hole_above_valence_edge_in_hse06_ev": {"mean": 0.78, "standard_deviation": 0.09, "sites": 6}, "cells_found_to_trap_one_electron_stably_with_nothing_added_in_hse06": "6 of 6", "level_of_that_electron_above_valence_edge_in_hse06_ev": {"mean": 4.6, "standard_deviation": 0.2, "sites": 6}}, "run_times": ["a batch of r²SCAN relaxations in our DFT code, 63 runs (110 atoms): 16 to 850 s each on 16 vCPUs (AMD EPYC).", "a batch of HSE06 relaxations in our DFT code, 26 runs (110 atoms): 73 to 2,015 s each on 16 vCPUs (AMD EPYC).", "a batch of HSE06 single points in our DFT code, 3 runs (110 atoms): 64 to 70 s each on 16 vCPUs (AMD EPYC)."]}